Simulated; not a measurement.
{"formula": "V6FeCo", "space_group": "I4/mmm", "property": "relaxed structure and formation energy", "method": {"name": "r²SCAN", "program": "dft", "known_error": "On magnetic metals in our tests, it missed measured formation enthalpies by 0.08 eV per atom and volumes by 2% on average. Its competing phases and elements may have used any of our builds. Put on one zero, their energies agreed within 0.13 meV per atom in nine of ten, but about one magnetic run in fifty ended in another state."}, "notes": ["A learned potential took the relaxation's first steps, and DFT finished it. No distortion of lower symmetry was looked for, except any that an order of spins or orbitals brings, so the crystal may be unstable against one.", "The hull is built from a list of measured and predicted phases of these elements, in the same method. Most of those were relaxed by a learned potential and then loosely by DFT, which in a few left the potential's cell as it was.", "In our tests the cohesive energies of 22 transition metals missed by 0.4 eV per atom on average, and a compound carries its elements' errors in proportion.", "The states at the Fermi level are averaged over about 0.1 eV.", "A label such as V1 counts that element's sites, in the structure's order.", "The formation energy is relative to bcc V, ferromagnetic bcc Fe and ferromagnetic fcc Co (lower in r²SCAN than its usual form).", "r²SCAN puts the magnetic metals Cr, Fe and Co too low in energy beside many of their compounds, so one that has been made can seem unstable, most of all where that element is among its competing phases. In our tests, the formation energies of CoSb, Co₂P, Zr₂Co, HfCo₂, FeGe, FeSi and Cr₃Si lay about 0.1 to 0.2 eV per atom above measured ones, but those of Pt's alloys with Cr or Fe (CrPt₃, FePt, FePt₃ and Fe₃Pt) lay about as far below.", "r²SCAN can give a metal moments that are too large, or that the real one lacks, and can choose the wrong order."], "caution": "Some of these results are doubtful; see the notes after them.", "structure": {"cell": {"a": 4.154, "c": 11.68}, "sites": [["V", "4e", 0, 0, 0.249], ["V", "8g", 0, 0.5, 0.1236], ["Fe", "2a", 0, 0, 0], ["Co", "2b", 0, 0, 0.5]], "relaxed_in": "r²SCAN", "before_relaxation": {"source": "a calculated one from the Alexandria database", "space_group": "I4/mmm", "cell": {"a": 4.138, "c": 11.707}, "sites": [["V", "4e", 0, 0, 0.2497], ["V", "8g", 0, 0.5, 0.1236], ["Fe", "2a", 0, 0, 0], ["Co", "2b", 0, 0, 0.5]]}}, "values": {"formation_energy_eV_per_atom": -0.09, "energy_above_hull_meV_per_atom": 33, "cohesive_energy_eV_per_atom": 4.77, "band_gap_eV": 0.0, "states_at_fermi_level_per_eV_per_atom": 0.61, "unenhanced_sommerfeld_coefficient_mJ_per_K2_per_mol_of_atoms": 1.43, "density_g_per_cm3": 6.93, "volume_Å3_per_atom": 12.6, "magnetic_order": "antiferromagnetic", "kind_of_order_is_decided_in_this_method": false, "net_moment_μB_per_formula_unit": 0.0, "dimensions_of_bonding": 3, "is_polar": false, "nearest_neighbours_Å": {"V–Co": 2.53, "V–Fe": 2.53, "V–V": 2.54}, "neighbours": {"V1": "12 V (4 at 2.54, 4 at 2.56 and 4 at 2.94 Å), 1 Fe at 2.91 Å and 1 Co at 2.93 Å", "V2": "2 Fe at 2.53 Å, 2 Co at 2.53 Å and 10 V (4 at 2.54 to 2.56 and 6 at 2.89 to 2.95 Å)", "Fe": "10 V (8 at 2.53 and 2 at 2.91 Å) and 4 Co at 2.94 Å", "Co": "10 V (8 at 2.53 and 2 at 2.93 Å) and 4 Fe at 2.94 Å"}, "lowest_mixture_of_other_formulas": [{"formula": "V3Co", "space_group": "Pm-3n", "share_of_atoms": 0.5, "formation_energy_eV_per_atom": -0.16, "structure_is_from": "the Materials Project"}, {"formula": "V3Fe", "space_group": "P4/mmm", "share_of_atoms": 0.5, "formation_energy_eV_per_atom": -0.085, "structure_is_by_analogy": true}], "energy_above_that_mixture_meV_per_atom": 33}, "notes_on_the_results": {"notes": ["Another structure of this formula, one built by analogy with a form of V₆FeNi, in space group Pm-3, lies 29 meV per atom below the crystal. That structure has a formation energy of −0.119 eV per atom and 12.4 Å³ per atom, and is listed with 8 atoms in its primitive cell. On its own mesh of k-points, that structure's gap is zero in r²SCAN.", "The magnetic order is undecided, since the lowest states are too close to rank with confidence."]}, "run_times": {"relaxation_and_ground_state": ["The learned potential PET-OMat, first guess at the structure, which DFT may not use (8 atoms): 6 s on 4 vCPUs (AMD EPYC).", "r²SCAN single point, 2 runs (8 atoms, spin-polarised): 24 s (100 k-points) and 50 s (256 k-points, light settings) on 4 vCPUs (Intel Xeon).", "r²SCAN relaxation, 3 runs (spin-polarised): from 15 s (16 atoms, 200 k-points, 6 steps) to 53 s (16 atoms, 432 k-points, 5 steps) on 16 vCPUs, summing to 89 s.", "r²SCAN single point, 55 runs: from 9 s (8 atoms, 288 k-points, light settings) to 3.2 min (8 atoms, 288 k-points, spin-polarised, light settings) on 4 vCPUs (Intel Xeon), summing to 36 min.", "r²SCAN single point, 10 runs (16 atoms, spin-polarised): from 7 s (144 k-points, light settings) to 55 s (560 k-points) on 16 vCPUs, summing to 3.3 min.", "r²SCAN single point with band energies (16 atoms, 432 k-points, bands at 121 k-points, spin-polarised): 19 s on 16 vCPUs (AMD EPYC).", "Together these used 3.8 vCPU-hours."]}}